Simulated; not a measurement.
{"formula": "NaMgIrH4", "space_group": "P2_1/m", "property": "orbital make-up of the electronic states", "method": {"name": "r²SCAN, with Löwdin's projections of the states", "program": "our DFT code", "known_error": "In our tests on 61 crystals, our DFT code and VASP agreed within 0.05 eV on a centre and 1 point on a share nine times in ten, but another choice of orbitals often changes a share by 10 to 60% of itself, and typically moves a centre by 0.1 eV, or by 0.3 for an early metal's d and 0.7 for a metal's p."}, "notes": ["Our DFT code projects the states on free atoms' orbitals, made orthogonal by Löwdin's method, and our own script averages over energy, so counts and shares are approximate.", "A shell's centre is the mean energy of the middle 80% of its filled states, over all its element's atoms, and its marks are the means around their 10% and 90% points. Its count includes its share of the bonds, so a formally empty shell has one too.", "Energies are from the valence-band top, and states are counted down to −12 eV. A shell may have gaps between its marks, so its centre is a mean and needn't be a level. Weight in a distant band can pull a mark far out, and the centre too.", "The shares of the highest filled and the lowest empty state are means over any states that are degenerate with them. Those within 0.3 eV can differ, since a flatter band nearby can outweigh that state.", "The rest of the states lies in shells that aren't named, such as most elements' outer s, or in no orbital, as between the atoms. Most metals' empty p shells aren't projected on, so their neighbours' counts and shares take in part of that weight.", "These states are calculated without spin–orbit coupling, which would split Ir 5d.", "The remaining notes are on the crystal's structure and ground state.", "The gap in r²SCAN is typically 20 to 30% too narrow, by our tests."], "structure": {"cell": {"a": 5.333, "b": 4.818, "c": 6.188, "beta": 101.63}, "sites": [["Na", "2e", 0.1265, 0.25, 0.3869], ["Mg", "2e", 0.6643, 0.25, 0.9608], ["Ir", "2e", 0.1309, 0.25, 0.8878], ["H", "2e", 0.3551, 0.25, 0.1139], ["H", "2e", 0.8693, 0.25, 0.684], ["H", "4f", 0.2603, 0.0182, 0.7495]], "relaxed_in": "r²SCAN", "starting_structure": "a calculated one from the Alexandria database"}, "values": {"filled_shells": {"Ir 5d": {"electrons_per_atom": 8.3, "centre_eV": -2.94, "lower_mark_eV": -5.8, "upper_mark_eV": -1.5}, "H 1s": {"electrons_per_atom": 1.3, "centre_eV": -5.01, "lower_mark_eV": -7.6, "upper_mark_eV": -1.6}}, "shares_within_0.3_eV_of_the_valence_band_top_percent": {"H 1s": 42, "Ir 5d": 32, "the rest": 26}, "shares_within_0.3_eV_of_the_conduction_band_bottom_percent": {"Ir 5d": 47, "H 1s": 32, "the rest": 21}, "shares_of_the_highest_filled_state_percent": {"H 1s": 45, "Ir 5d": 30, "the rest": 25}, "shares_of_the_lowest_empty_state_percent": {"Ir 5d": 49, "H 1s": 32, "the rest": 19}}, "ground_state": {"method": "r²SCAN", "program": "our DFT code", "energy_above_hull_meV_per_atom": 39, "magnetic_order": "none"}, "run_times": {"this_property": ["Our DFT code, r²SCAN single point with density of states (14 atoms, 100 k-points, 1,188-point k-mesh for the density of states): 27 s on 16 vCPUs (Intel Xeon)."]}}